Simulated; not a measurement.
{"formula": "Co2Ta9S6", "space_group": "P-62m", "property": "dilute substitutional solute", "of": {"solute": "Si"}, "method": {"name": "r²SCAN supercell, relaxed in a fixed cell and corrected for its strain", "program": "dft", "known_error": "In pure non-magnetic metals, plain r²SCAN missed 22 measured heats of solution by 0.13 eV on average and up to 0.5, 32 changes of volume by 0.6 Å³ and up to 3.8, with transition metals' the worst, and 18 bindings with a vacancy by 0.07 eV and up to 0.2, and all three heats at saturation were 0.3 to 0.7 eV too high; no compound was checked; no magnet was checked in this functional."}, "notes": ["An element's sites are numbered in the order in which the structure lists them.", "The values leave out spin–orbit coupling.", "The remaining notes are on the crystal's structure and ground state.", "A measured crystal that otherwise matches it is reported with a distortion to a lower symmetry, which the calculated one lacks.", "r²SCAN can give a metal moments that are too large, or that the real one lacks, and can choose the wrong order."], "caution": "The crystal's structure or ground state is in some doubt; see the notes after the results.", "values": {"replaces": "Co", "heat_of_solution_from_its_element_eV": -1.27, "chemical_potential_of_the_replaced_atom_for_that_heat_from_its_element_eV": -0.43, "heat_of_solution_at_saturation_eV": 0.17, "change_of_volume_Å3_per_solute_atom": 0.9}, "structure": {"cell": {"a": 10.224, "c": 3.346}, "sites": [["Co", "2c", "1/3", "2/3", 0], ["Ta", "3f", 0.4556, 0, 0], ["Ta", "6k", 0.2002, 0.737, 0.5], ["S", "3f", 0.7037, 0, 0], ["S", "3g", 0.2728, 0, 0.5]], "relaxed_in": "r²SCAN", "starting_structure": "a calculated one from the Materials Project"}, "ground_state": {"method": "r²SCAN", "program": "dft", "energy_above_hull_meV_per_atom": 0, "magnetic_order": "antiferromagnetic"}, "notes_on_the_results": {"notes": ["One atom of Si took the place of one of Co or S or Ta in an antiferromagnetic supercell of 68 atoms that repeats every 10.8 Å, and the atoms were relaxed in the fixed cell. Each of ten unlike sites was calculated.", "Its heat of solution on Co is −1.27 eV, counted from Si (space group Fd-3m), so dissolving it gives off heat. That is for the growth of the host that favours the solute most, with a chemical potential, counted from the element at 0 K, of −0.43 eV for Co, in equilibrium with solid Ta₃S₂ from the Materials Project. The heat would be 0.46 eV on S1, 0.48 eV on S1, 1.30 eV on S2, 1.33 eV on S2, 1.42 eV on Ta2, 1.42 eV on Ta2, 1.45 eV on Ta2, 2.97 eV on Ta1 and 2.98 eV on Ta1, in the growth that favours each. So those differences needn't be site preferences. The Si prefers the site of Co to that of S1 by 1.73 eV where the host is grown poorest in Co or S, and the site of Co to that of S1 by 1.69 eV where it is poorest in Ta. At saturation the heat on Co is 0.17 eV, with chemical potentials, counted from the elements at 0 K, of −1.44 eV for Si and −0.43 eV for Co, in equilibrium with solid Ta₂S₃ (structure by analogy), solid Ta₃S₂ from the Materials Project and solid Ta₅Si₃ from the Materials Project. That heat depends on how stable solid Ta₂S₃ really is, for which only a predicted structure was used. The higher the heat at saturation, the less dissolves.", "With the Si on Co, relaxing moves the nearest atoms: 6 Ta by 0.06 Å outwards. The Si stays on the site, and as nearest neighbours has 9 Ta at 2.53 to 2.84 Å. By the cell's stress and the host's bulk modulus, each atom of Si would swell the crystal by 0.9 Å³, or 5% of a mean atom's volume. The Si itself has next to no moment. The cell has a net moment of 0.90 μB.", "On S1 the Si would change the volume by +1.7 Å³, and has 5 Ta at 2.53 to 2.68 Å. On S1 it would change the volume by +1.7 Å³, and has 5 Ta at 2.53 to 2.68 Å. On S2 it would change the volume by +1.0 Å³, and has 4 Ta at 2.44 to 2.62 Å. On S2 it would change the volume by +1.1 Å³, and has 4 Ta at 2.44 to 2.62 Å. On Ta2 it would change the volume by −0.3 Å³, ends 0.62 Å off the site, and has 2 Co at 2.20 Å, 1 S at 2.41 Å and 1 Ta at 2.63 Å.", "No site between the atoms was calculated. Each cell was relaxed again after the Si had been pushed 0.3 Å off its place, so that no symmetry could hold it. That gained no more than 0.02 eV. A lower form may still have been missed. Zero-point motion and the entropy of vibrations are left out.", "The remaining notes are on the crystal's structure and ground state.", "In its magnetic order, a distortion shifts atoms by up to 0.01 Å, which is averaged out in the structure that is given."]}, "run_times": {"this_property": ["Choice of a supercell: 1 s on 16 vCPUs (AMD EPYC).", "r²SCAN single point, 13 runs (spin-polarised): from 5.5 min (34 atoms, 288 k-points) to 16 min (68 atoms, 144 k-points) on 16 vCPUs (AMD EPYC), summing to 2.2 h.", "r²SCAN relaxation in a fixed cell, 30 runs (68 atoms, 16 k-points, spin-polarised): from 84 s (4 steps) to 7.0 min (13 steps) on 16 vCPUs (AMD EPYC), summing to 1.8 h.", "Together these used 63 vCPU-hours.", "Its runs, timed or not, include those on the perfect crystal, but not any shared ones behind its elements' energies and its competing phases."]}}